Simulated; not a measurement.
{"material": "amorphous Be₀.₆Nb₀.₄O₁.₆ on GaN", "family": "amorphous insulators on GaN and silicon carbide", "design": {"channel": "GaN", "host": "Be", "guest": "Nb", "share": 0.4, "nitrogen": 0}, "what": "one cell of amorphous Be₀.₆Nb₀.₄O₁.₆", "formula": "Be27Nb18O72", "method": "Quenched from the melt with the learned potential PET-MAD, which also gave the vibrations, and relaxed with its cell in r²SCAN (our DFT code). The gap with vibrations is from one snapshot, so its difference from the gap at rest is noisy. A gap is at Γ. It passes over one filled level for every 20 anions, and up to as many empty ones that are spread over fewer than ten atoms. The optical permittivity is from r²SCAN in VASP.", "check_against_measurements": {"summary": "Barriers for holes were compared with 18 photoemission values from three groups, mostly of simple oxides on GaN. A change of insulator within one group's values was 0.63 eV off, against 1.03 eV for predicting no change, but among the metal oxides alone it was hardly better than predicting no change. Barriers for electrons failed the same check (1.6 eV off, no better than no change), and oxynitrides, the interface's own dipole and the other properties are unchecked.", "properties": {"barrier for holes": {"bar": "missed, with an error in a change of 0.63 eV, where 0.5 was allowed and predicting no change gives 1.03", "least_change_taken_as_resolved": "0.65 eV"}}, "failed": {"barrier for electrons": "an error in a change of 1.63 eV, against a bar of 0.50 and 1.60 for predicting no change"}}, "known_limit": "Against 12 measured cases on GaN and SiC, ten of this method's conduction edges were within about 0.8 eV, as often high as low. MgO's was about 3 eV too low, and that of an oxide of Al and Ti 1.5 eV too high. So a change in the barrier for electrons between insulators was no better than predicting none.", "caveats": ["By our own rule, a cell is partly crystallised if its cations' strongest Bragg peak is over half a perfect crystal's. Glassy ones have 0.15 to 0.4 of it, and some lie between.", "The hybrid's gaps of these glasses can miss those of real films by about 2 eV either way. Silica's is 9.9 eV against a measured 8.9 (Afanas'ev and Stesmans, 2000), and MgO's barriers on GaN are 2.3 eV for holes and 0.1 for electrons, against a measured 1.2 and 2.8 (Supardan and colleagues, 2019)."], "quench_ps": 15.0, "partly_crystallised": false, "density_g_cm3": 3.574, "optical_permittivity_zz": 3.505, "gap_ev": {"r2scan": 3.788, "hse06": 4.903, "dielectric_dependent_pbe0": 6.014, "dielectric_dependent_pbe0_with_vibrations": 5.517}, "cations": {"Be": {"anions_around": 3.556, "median_bond_angstrom": 1.591}, "Nb": {"anions_around": 5.556, "median_bond_angstrom": 1.96}}, "largest_force_left_ev_angstrom": 0.077, "structure_from_learned_potential": {"lattice_angstrom": [[11.351, 0.0, 0.0], [0.0, 11.351, 0.0], [0.0, 0.0, 11.351]], "sites_fractional": [["O", 0.6647, 0.4821, 0.4249], ["O", 0.2904, 0.6894, 0.3796], ["O", 0.3086, 0.6495, 0.628], ["O", 0.7318, 0.6498, 0.8525], ["O", 0.735, 0.252, 0.9346], ["O", 0.2069, 0.1948, 0.438], ["O", 0.3859, 0.0932, 0.9819], ["Nb", 0.2147, 0.6993, 0.233], ["O", 0.9814, 0.2746, 0.2967], ["O", 0.9905, 0.618, 0.8014], ["O", 0.9256, 0.8117, 0.941], ["O", 0.5743, 0.2091, 0.4171], ["O", 0.9861, 0.1779, 0.9715], ["O", 0.5286, 0.6446, 0.038], ["Be", 0.6352, 0.5147, 0.284], ["O", 0.1243, 0.3415, 0.0678], ["Nb", 0.527, 0.3575, 0.4447], ["Be", 0.1373, 0.9421, 0.7132], ["O", 0.0661, 0.6982, 0.3191], ["Nb", 0.7563, 0.915, 0.6103], ["O", 0.0295, 0.9865, 0.7992], ["Nb", 0.4851, 0.5246, 0.9417], ["Nb", 0.2764, 0.1071, 0.5703], ["Be", 0.5551, 0.084, 0.4869], ["Nb", 0.6417, 0.6359, 0.4946], ["O", 0.4849, 0.6381, 0.5031], ["Be", 0.2597, 0.3861, 0.689], ["O", 0.7387, 0.508, 0.1931], ["O", 0.9334, 0.1822, 0.7309], ["Be", 0.9734, 0.7191, 0.0534], ["Be", 0.5139, 0.3598, 0.1522], ["Be", 0.9936, 0.5224, 0.9001], ["O", 0.2405, 0.6488, 0.8587], ["O", 0.8943, 0.0043, 0.5959], ["Nb", 0.8716, 0.2886, 0.8282], ["Nb", 0.2613, 0.3849, 0.136], ["Be", 0.0105, 0.756, 0.5734], ["O", 0.0379, 0.6172, 0.5351], ["O", 0.8954, 0.3548, 0.0982], ["O", 0.0012, 0.3867, 0.8769], ["Nb", 0.8592, 0.7359, 0.8043], ["O", 0.6524, 0.0279, 0.5681], ["Be", 0.3964, 0.5783, 0.7091], ["O", 0.5971, 0.119, 0.1027], ["O", 0.2724, 0.0217, 0.7377], ["Be", 0.0466, 0.3841, 0.3509], ["O", 0.5719, 0.3991, 0.034], ["O", 0.7647, 0.923, 0.2873], ["O", 0.1363, 0.9029, 0.2643], ["Nb", 0.6287, 0.9955, 0.218], ["Be", 0.4871, 0.3572, 0.731], ["Be", 0.636, 0.344, 0.9287], ["Be", 0.0916, 0.4931, 0.5581], ["O", 0.5981, 0.8602, 0.1365], ["O", 0.5698, 0.3673, 0.6118], ["O", 0.4556, 0.2369, 0.796], ["O", 0.2147, 0.3556, 0.2851], ["Nb", 0.3425, 0.9287, 0.0565], ["O", 0.807, 0.1382, 0.1568], ["O", 0.1891, 0.941, 0.0157], ["Be", 0.0027, 0.9811, 0.5079], ["Be", 0.5299, 0.7798, 0.0413], ["O", 0.9808, 0.9719, 0.1031], ["O", 0.115, 0.802, 0.6816], ["O", 0.4337, 0.0961, 0.5571], ["O", 0.3776, 0.4443, 0.7268], ["Be", 0.2309, 0.3366, 0.4245], ["Be", 0.4466, 0.1445, 0.1012], ["O", 0.5325, 0.4209, 0.2702], ["O", 0.6871, 0.7977, 0.5034], ["O", 0.334, 0.8031, 0.1667], ["O", 0.2929, 0.0012, 0.4045], ["O", 0.4467, 0.8511, 0.9607], ["Nb", 0.9576, 0.2016, 0.1563], ["O", 0.7903, 0.0361, 0.9512], ["Be", 0.6684, 0.4316, 0.6901], ["O", 0.0137, 0.8503, 0.4736], ["Nb", 0.9444, 0.9975, 0.9483], ["O", 0.4954, 0.6255, 0.7951], ["O", 0.8614, 0.7108, 0.1543], ["Nb", 0.3243, 0.1539, 0.8354], ["O", 0.263, 0.2468, 0.6603], ["O", 0.3674, 0.3679, 0.4601], ["O", 0.884, 0.7627, 0.6428], ["Nb", 0.1482, 0.0709, 0.3258], ["O", 0.3478, 0.4635, 0.9924], ["Be", 0.7277, 0.1407, 0.0303], ["O", 0.9766, 0.4987, 0.3061], ["O", 0.5934, 0.4227, 0.8226], ["Be", 0.6285, 0.6228, 0.7687], ["O", 0.9638, 0.5763, 0.021], ["Be", 0.0864, 0.2858, 0.9443], ["O", 0.6743, 0.5739, 0.6488], ["O", 0.4043, 0.0336, 0.1895], ["O", 0.0956, 0.7548, 0.1034], ["O", 0.243, 0.5524, 0.1711], ["O", 0.4032, 0.277, 0.1359], ["O", 0.1252, 0.135, 0.1793], ["Be", 0.0976, 0.8928, 0.1226], ["Be", 0.9875, 0.0636, 0.6859], ["Nb", 0.1629, 0.6464, 0.728], ["Be", 0.3481, 0.6644, 0.4975], ["O", 0.1076, 0.0284, 0.5992], ["Be", 0.0644, 0.8272, 0.3558], ["O", 0.1129, 0.4007, 0.4668], ["O", 0.8478, 0.6708, 0.3951], ["Nb", 0.8928, 0.5036, 0.1613], ["O", 0.7928, 0.3819, 0.727], ["O", 0.5374, 0.9968, 0.3585], ["O", 0.0054, 0.0574, 0.3901], ["Nb", 0.7692, 0.7518, 0.281], ["Be", 0.4022, 0.0025, 0.3257], ["O", 0.1543, 0.4748, 0.679], ["O", 0.7424, 0.8741, 0.7674], ["Be", 0.9872, 0.6175, 0.4], ["O", 0.203, 0.2442, 0.8838], ["O", 0.6282, 0.6665, 0.3056]]}, "structure_after_r2scan": {"lattice_angstrom": [[10.961, -0.131, 0.009], [-0.131, 11.395, 0.219], [0.009, 0.219, 11.416]], "sites_fractional": [["O", 0.6608, 0.4737, 0.4142], ["O", 0.3019, 0.6787, 0.3718], ["O", 0.3156, 0.681, 0.6191], ["O", 0.7559, 0.6278, 0.8432], ["O", 0.7059, 0.2428, 0.9033], ["O", 0.2133, 0.1966, 0.4515], ["O", 0.3932, 0.0973, 0.9769], ["Nb", 0.2167, 0.6832, 0.2295], ["O", 0.9724, 0.2731, 0.3189], ["O", 0.0181, 0.6256, 0.8076], ["O", 0.9249, 0.8066, 0.95], ["O", 0.5481, 0.1963, 0.4307], ["O", 0.9658, 0.172, 0.9794], ["O", 0.5253, 0.6531, 0.0123], ["Be", 0.618, 0.516, 0.2815], ["O", 0.0721, 0.3453, 0.0946], ["Nb", 0.5223, 0.354, 0.4349], ["Be", 0.1455, 0.9583, 0.7562], ["O", 0.0628, 0.6921, 0.3169], ["Nb", 0.7458, 0.9137, 0.6233], ["O", 0.0123, 0.9835, 0.8128], ["Nb", 0.4652, 0.5447, 0.9166], ["Nb", 0.2523, 0.1423, 0.6013], ["Be", 0.5387, 0.1095, 0.5409], ["Nb", 0.6593, 0.6362, 0.4844], ["O", 0.4895, 0.6161, 0.5244], ["Be", 0.2632, 0.4179, 0.6814], ["O", 0.719, 0.542, 0.1814], ["O", 0.925, 0.169, 0.7334], ["Be", 0.9796, 0.7095, 0.0513], ["Be", 0.5071, 0.3691, 0.1291], ["Be", 0.996, 0.5179, 0.8948], ["O", 0.3002, 0.6392, 0.8631], ["O", 0.8949, 0.9944, 0.5897], ["Nb", 0.8612, 0.2807, 0.8177], ["Nb", 0.2468, 0.3703, 0.121], ["Be", 0.9749, 0.7297, 0.5472], ["O", 0.0001, 0.6021, 0.5177], ["O", 0.8448, 0.3399, 0.1225], ["O", 0.9904, 0.382, 0.8778], ["Nb", 0.8746, 0.7338, 0.8076], ["O", 0.6381, 0.0316, 0.5962], ["Be", 0.4345, 0.6008, 0.6638], ["O", 0.5918, 0.1182, 0.0919], ["O", 0.2515, 0.0619, 0.7825], ["Be", 0.0183, 0.3905, 0.3665], ["O", 0.5585, 0.4121, 0.006], ["O", 0.7867, 0.887, 0.2832], ["O", 0.1474, 0.896, 0.2626], ["Nb", 0.6868, 0.9952, 0.188], ["Be", 0.4934, 0.3776, 0.7202], ["Be", 0.5941, 0.3383, 0.8966], ["Be", 0.0885, 0.5045, 0.5501], ["O", 0.6457, 0.8343, 0.1195], ["O", 0.5711, 0.357, 0.6027], ["O", 0.4671, 0.2756, 0.8233], ["O", 0.2369, 0.3374, 0.2761], ["Nb", 0.3499, 0.926, 0.0593], ["O", 0.8184, 0.1097, 0.2079], ["O", 0.1928, 0.9393, 0.0135], ["Be", 0.0186, 0.9663, 0.5174], ["Be", 0.5518, 0.7862, 0.0257], ["O", 0.982, 0.9556, 0.1061], ["O", 0.1621, 0.8236, 0.7465], ["O", 0.4118, 0.1077, 0.6019], ["O", 0.3891, 0.4687, 0.7109], ["Be", 0.2314, 0.3425, 0.4146], ["Be", 0.4453, 0.1459, 0.1012], ["O", 0.5256, 0.4115, 0.2566], ["O", 0.6718, 0.7967, 0.5301], ["O", 0.3437, 0.7902, 0.1564], ["O", 0.3267, 0.0057, 0.3962], ["O", 0.4706, 0.8752, 0.9627], ["Nb", 0.9578, 0.2071, 0.1801], ["O", 0.7644, 0.0235, 0.9902], ["Be", 0.6822, 0.4235, 0.6604], ["O", 0.0354, 0.8366, 0.4832], ["Nb", 0.9305, 0.9943, 0.9622], ["O", 0.5201, 0.6397, 0.7696], ["O", 0.8799, 0.6948, 0.1539], ["Nb", 0.3208, 0.1882, 0.8627], ["O", 0.2477, 0.2775, 0.6923], ["O", 0.3628, 0.3804, 0.4656], ["O", 0.8845, 0.7619, 0.6442], ["Nb", 0.1813, 0.0572, 0.3213], ["O", 0.3324, 0.4676, 0.998], ["Be", 0.6801, 0.133, 0.9859], ["O", 0.9494, 0.4941, 0.302], ["O", 0.6074, 0.4433, 0.7978], ["Be", 0.6489, 0.5819, 0.7608], ["O", 0.9615, 0.5644, 0.0153], ["Be", 0.0617, 0.288, 0.9672], ["O", 0.7008, 0.5611, 0.6287], ["O", 0.3762, 0.0431, 0.1845], ["O", 0.1059, 0.7472, 0.0988], ["O", 0.2239, 0.5363, 0.175], ["O", 0.4001, 0.2753, 0.1173], ["O", 0.1218, 0.1392, 0.1847], ["Be", 0.105, 0.8828, 0.1208], ["Be", 0.9766, 0.0517, 0.6912], ["Nb", 0.1984, 0.6678, 0.7445], ["Be", 0.3611, 0.6669, 0.4899], ["O", 0.1117, 0.0277, 0.621], ["Be", 0.0744, 0.8174, 0.3586], ["O", 0.114, 0.4105, 0.4589], ["O", 0.8186, 0.6696, 0.3879], ["Nb", 0.8752, 0.4949, 0.1511], ["O", 0.8046, 0.3687, 0.6989], ["O", 0.5703, 0.9946, 0.3], ["O", 0.0418, 0.0438, 0.4017], ["Nb", 0.7458, 0.7345, 0.2392], ["Be", 0.4306, 0.0111, 0.3075], ["O", 0.1591, 0.5047, 0.6677], ["O", 0.7575, 0.8754, 0.7822], ["Be", 0.9609, 0.6124, 0.3831], ["O", 0.2049, 0.2672, 0.9464], ["O", 0.5987, 0.6614, 0.3123]]}, "run_times": ["r²SCAN and HSE06 on the channel's crystal in our DFT code (4 atoms): 11 s on 16 vCPUs (Intel Xeon).", "melt, quench and vibrations of the glass with PET-MAD, 6 runs (117 atoms): 2,895 to 3,634 s each on 4 vCPUs (AMD EPYC).", "r²SCAN relaxation of the glass in our DFT code, 6 runs (117 atoms): 125 to 491 s each on 16 vCPUs (AMD EPYC).", "levels of the glass in our DFT code, once with HSE06 and twice with dielectric-dependent PBE0, 6 runs (117 atoms): 231 to 994 s each on 16 vCPUs (AMD EPYC, Intel Xeon).", "melt and quench of the insulator on the channel with PET-MAD, 10 runs (307 atoms): 1,601 to 3,157 s each on 16 vCPUs (AMD EPYC).", "r²SCAN relaxation of the stack in our DFT code, 10 runs (397 atoms): 401 to 808 s each on 16 vCPUs (AMD EPYC)."]}